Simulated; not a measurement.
{"material": "amorphous C₈₇Si₁₃ at 2.571 g/cm³", "family": "covalent amorphous films", "design": {"base": "C", "second": "Si", "second_percent": 13, "third": null, "third_percent": 0, "fourth": null, "fourth_percent": 0, "packing": 83}, "nominal_atomic_percent": {"C": 87.0, "Si": 13.0}, "method": "One cell of this glass, which learned potentials quenched from the melt and DFT then relaxed. One cell's values scatter about the glass's. Springs hindered gas molecules from forming while it was hot, and where there is Si they also hinder any O from bonding to C or H. The density is an input. So fast a quench leaves far more dangling bonds than a real film has, and the composition may really crystallise or unmix. VASP then calculated the cells in r²SCAN+rVV10 at one k-point, without spin. A cell counts as relaxed if no force is over 0.15 eV/Å. A learned potential proposes how the ions follow a strain or a field, and directions in which it slides are pinned. That can leave one cell's modulus a fifth too high. The moduli are Voigt's averages, an upper bound. Neighbours are counted within 0.4 Å of the sum of their covalent radii but not across four-membered rings, and their means are over the atoms other than hydrogen. The mean bond length averages each kind of bond's median, and leaves out bonds to hydrogen. The formation energy is from the elements' crystals and molecules, whose runs had their own cutoff and k-meshes, with no correction. The electrons' responses are plain r²SCAN's. The spectrum is of independent electrons on a finer mesh, with the empty bands raised by HSE06's shift. The index is at 633 nm, from ε∞ in a finite field, with that spectrum's dispersion. A defect's absorption can pull a cell's index below √ε∞.", "check_against_measurements": {"summary": "Against measurements on deposited films, at their measured densities, this method's mean error, and its root-mean-square error in a change, were: Young's modulus 15% high and 31% (9 cases, and 4 with no value); index 31% high and 76% (10 cases, and 7 with no value); dielectric constant κ 4% low and 23% (13 cases, and 1 with no value). Over amorphous materials of all sorts, they were 1% high and 2% for 50 bond lengths, and 1% high and 13% for 53 coordination numbers. The index did no better than predicting no change. No formation energy or thermal conductivity was compared.", "properties": {"Young's modulus": {"bar": "missed, with an error in a change of 31%, against a bar of 22% and 143% for predicting no change", "least_change_taken_as_resolved": "37%"}, "dielectric constant κ": {"bar": "missed, with an error in a change of 23%, against a bar of 15% and 40% for predicting no change", "least_change_taken_as_resolved": "27%"}, "mean bond length": {"bar": "missed, with an error in a change of 2.7% among films, against a bar of 2% and 22% for predicting no change", "least_change_taken_as_resolved": "4%"}, "mean coordination number": {"bar": "missed, with an error in a change of 13% (15% among films), against a bar of 10% and 69% for predicting no change", "least_change_taken_as_resolved": "17%"}}, "failed": {"refractive index": "an error in a change of 76%, against a bar of 3.5% and 18% for predicting no change"}}, "atoms_in_the_cell": {"C": 87, "Si": 13}, "density_g_per_cm3": 2.571, "youngs_modulus_gpa": 362.109, "mean_coordination": 3.52, "mean_bond_length_angstrom": 1.62, "formation_energy_ev_per_atom": 0.536, "pressure_gpa": -4.084, "bulk_modulus_gpa": 199.442, "shear_modulus_gpa": 151.206, "electronic_dielectric_constant": 10.236, "hse06_gap_between_levels_at_gamma_ev": 1.079, "failures": [], "structure_from_the_learned_potential": {"cubic_cell_side_angstrom": 9.693, "positions_angstrom": {"C": [[5.618, 6.871, 8.518], [8.507, 0.934, 0.223], [5.011, 2.353, 2.717], [8.059, 3.481, 5.868], [1.417, 0.522, 9.255], [3.538, 8.412, 8.146], [5.567, 6.94, 3.742], [5.209, 3.15, 7.336], [4.22, 7.2, 8.09], [7.701, 6.204, 7.75], [8.881, 6.15, 0.048], [6.342, 9.322, 7.138], [0.016, 2.777, 2.439], [4.247, 4.099, 7.023], [0.41, 5.949, 9.045], [8.028, 4.92, 5.947], [7.505, 7.773, 5.449], [5.458, 4.955, 0.49], [5.267, 0.489, 9.184], [2.911, 5.481, 9.551], [1.472, 7.761, 6.532], [8.95, 7.196, 5.836], [7.796, 3.979, 9.267], [7.243, 3.074, 4.766], [0.304, 5.353, 7.601], [1.597, 8.545, 3.762], [2.227, 2.54, 3.116], [4.596, 5.784, 3.296], [7.032, 5.314, 5.072], [3.641, 5.586, 4.455], [6.518, 4.161, 4.408], [8.464, 0.272, 7.537], [6.99, 7.039, 3.158], [6.418, 1.585, 2.884], [2.817, 0.687, 9.598], [0.166, 8.178, 6.483], [0.28, 1.161, 0.333], [1.22, 9.416, 8.102], [1.613, 6.073, 0.177], [7.671, 3.735, 1.148], [1.488, 6.793, 1.43], [0.237, 7.898, 3.455], [6.783, 6.67, 4.642], [1.955, 9.602, 4.559], [6.12, 5.925, 9.355], [2.727, 6.552, 4.633], [0.749, 1.951, 1.416], [7.297, 1.748, 4.132], [9.645, 5.27, 4.057], [8.753, 8.96, 3.484], [3.404, 0.247, 4.808], [0.171, 6.662, 4.684], [3.978, 5.408, 0.812], [2.179, 8.49, 7.574], [5.279, 1.893, 6.584], [7.662, 5.995, 2.262], [7.886, 1.202, 6.562], [7.255, 0.673, 5.175], [0.028, 9.384, 7.248], [6.622, 4.778, 1.64], [6.698, 7.087, 7.595], [7.81, 0.359, 8.813], [3.906, 0.031, 8.857], [8.765, 3.864, 2.157], [8.721, 5.005, 2.934], [5.53, 1.705, 0.329], [7.615, 5.549, 9.059], [4.496, 1.836, 1.384], [1.635, 4.123, 5.713], [3.177, 1.464, 1.066], [6.382, 0.91, 6.4], [8.764, 5.924, 6.804], [1.597, 5.364, 6.645], [0.24, 7.197, 2.014], [1.595, 6.583, 5.616], [6.42, 0.015, 8.566], [2.646, 6.846, 2.241], [6.738, 8.116, 6.668], [1.034, 3.181, 3.447], [3.757, 6.054, 2.045], [2.7, 7.614, 3.504], [0.831, 4.208, 4.433], [7.661, 8.983, 4.594], [2.086, 1.937, 1.846], [7.376, 8.511, 3.101], [8.441, 2.552, 6.769], [8.788, 6.625, 1.376]], "Si": [[9.08, 1.225, 3.622], [3.495, 3.986, 5.368], [0.691, 0.899, 5.496], [5.927, 9.514, 2.5], [1.619, 2.531, 6.841], [5.512, 4.195, 2.969], [7.211, 1.878, 1.202], [4.348, 8.52, 3.797], [9.362, 3.468, 8.14], [3.29, 5.507, 7.74], [5.942, 3.383, 9.029], [3.721, 2.114, 4.077], [3.634, 1.134, 6.506]]}}, "structure_relaxed_by_dft": {"cubic_cell_side_angstrom": 9.693, "positions_angstrom": {"C": [[5.611, 6.857, 8.465], [8.562, 1.001, 0.254], [5.036, 2.319, 2.762], [7.889, 3.524, 6.04], [1.408, 0.538, 9.245], [3.525, 8.424, 8.116], [5.535, 6.962, 3.713], [5.23, 3.148, 7.35], [4.207, 7.231, 8.079], [7.578, 5.884, 7.496], [8.855, 6.187, 9.653], [6.737, 9.327, 7.248], [0.048, 2.768, 2.437], [4.298, 4.124, 6.999], [0.407, 5.979, 9.001], [7.787, 4.977, 6.194], [7.54, 7.757, 5.419], [5.474, 4.974, 0.473], [5.3, 0.531, 9.117], [2.908, 5.478, 9.536], [1.46, 7.749, 6.538], [8.964, 7.159, 5.791], [7.824, 3.964, 9.279], [7.173, 3.101, 4.893], [0.324, 5.365, 7.563], [1.578, 8.565, 3.759], [2.265, 2.5, 3.149], [4.578, 5.793, 3.268], [6.955, 5.354, 5.059], [3.632, 5.595, 4.427], [6.518, 4.216, 4.398], [8.297, 0.158, 7.529], [6.952, 7.065, 3.118], [6.452, 1.619, 2.969], [2.816, 0.698, 9.579], [0.139, 8.126, 6.496], [0.336, 1.162, 0.347], [1.175, 9.424, 8.081], [1.61, 6.077, 0.153], [7.685, 3.744, 1.14], [1.485, 6.827, 1.392], [0.221, 7.919, 3.411], [6.784, 6.698, 4.6], [1.916, 9.596, 4.607], [6.135, 5.913, 9.3], [2.722, 6.565, 4.604], [0.801, 1.939, 1.431], [7.298, 1.804, 4.218], [9.678, 5.266, 4.032], [8.715, 8.984, 3.447], [3.377, 0.23, 4.94], [0.197, 6.652, 4.66], [3.982, 5.424, 0.784], [2.141, 8.498, 7.562], [5.317, 1.886, 6.576], [7.665, 6.006, 2.224], [7.92, 1.291, 6.662], [7.263, 0.683, 5.203], [9.643, 9.311, 7.243], [6.642, 4.795, 1.615], [6.608, 6.976, 7.448], [7.852, 0.421, 8.919], [3.901, 0.133, 8.671], [8.795, 3.87, 2.142], [8.753, 5.015, 2.899], [5.553, 1.704, 0.331], [7.615, 5.496, 8.967], [4.598, 1.551, 1.494], [1.642, 4.114, 5.714], [3.193, 1.351, 1.089], [6.457, 0.932, 6.453], [8.824, 5.95, 6.752], [1.614, 5.374, 6.615], [0.223, 7.223, 1.96], [1.605, 6.589, 5.6], [6.475, 0.006, 8.662], [2.656, 6.898, 2.202], [6.772, 8.024, 6.646], [1.063, 3.142, 3.464], [3.762, 6.086, 2.015], [2.694, 7.638, 3.491], [0.818, 4.189, 4.451], [7.651, 9.005, 4.576], [2.139, 1.896, 1.864], [7.316, 8.559, 3.056], [8.441, 2.619, 6.862], [8.769, 6.653, 1.312]], "Si": [[9.079, 1.256, 3.65], [3.51, 4.001, 5.353], [0.646, 0.883, 5.546], [5.783, 9.646, 2.537], [1.635, 2.524, 6.822], [5.518, 4.197, 2.933], [7.235, 1.9, 1.247], [4.345, 8.546, 3.898], [9.446, 3.489, 8.164], [3.318, 5.525, 7.728], [5.931, 3.356, 9.054], [3.756, 2.074, 4.143], [3.649, 1.086, 6.677]]}}, "run_times": ["melt and quenches on learned NEPs in LAMMPS, and an anneal on PET-MAD-S 1.6, 6 runs (100 atoms): 4,693 to 4,909 s each on 4 vCPUs (AMD EPYC).", "r²SCAN+rVV10 relaxation in VASP, 3 runs (100 atoms): 198 to 1,213 s each on 16 vCPUs (AMD EPYC, Intel Xeon).", "r²SCAN response to a field in VASP (100 atoms): 564 s on 16 vCPUs (Intel Xeon).", "r²SCAN+rVV10 force constants in VASP (100 atoms): 483 s on 16 vCPUs (AMD EPYC).", "r²SCAN+rVV10 elastic constants in VASP, 3 runs (100 atoms): 387 to 770 s each on 16 vCPUs (AMD EPYC, Intel Xeon).", "HSE06 levels in VASP, 3 runs (100 atoms): 45 to 96 s each on 16 vCPUs (AMD EPYC, Intel Xeon).", "r²SCAN optical spectrum in VASP, 3 runs (100 atoms): 141 to 243 s each on 16 vCPUs (AMD EPYC, Intel Xeon).", "r²SCAN response to a field in VASP, with no result, 2 runs: 29 to 45 s each on 16 vCPUs (AMD EPYC, Intel Xeon)."]}